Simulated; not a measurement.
{"formula": "Mg4Pd2InGa", "space_group": "P-6m2", "property": "orbital make-up of the electronic states", "method": {"name": "r²SCAN, with Löwdin's projections of the states", "program": "our DFT code", "known_error": "In our tests on 61 crystals, our DFT code and VASP agreed within 0.05 eV on a centre and 1 point on a share nine times in ten, but another choice of orbitals often changes a share by 10 to 60% of itself, and typically moves a centre by 0.1 eV, or by 0.3 for an early metal's d and 0.7 for a metal's p."}, "notes": ["Our DFT code projects the states on free atoms' orbitals, made orthogonal by Löwdin's method, and our own script averages over energy, so counts and shares are approximate.", "A shell's centre is the mean energy of the middle 80% of its filled states, over all its element's atoms, and its marks are the means around their 10% and 90% points. Its count includes its share of the bonds, so a formally empty shell has one too.", "Energies are from the Fermi level, and states are counted down to −12 eV, or −17 for In 5s, In 5p, Ga 4s and Ga 4p. A shell may have gaps between its marks, so its centre is a mean and needn't be a level. Weight in a distant band can pull a mark far out, and the centre too.", "Densities of states are of both spins, and are converged to about 5%, except beside narrow peaks and in dips. Those at the Fermi level are averaged over about 0.1 eV, so beside a steep edge they take in its tail.", "The rest of the states lies in shells that aren't named, such as most elements' outer s, or in no orbital, as between the atoms. Most metals' empty p shells aren't projected on, so their neighbours' counts and shares take in part of that weight.", "These states are calculated without spin–orbit coupling, which would split In 5p."], "values": {"filled_shells": {"Pd 4d": {"electrons_per_atom": 9.5, "centre_eV": -3.44, "lower_mark_eV": -4.4, "upper_mark_eV": -2.4}, "In 5s": {"electrons_per_atom": 1.4, "centre_eV": -5.85, "lower_mark_eV": -7.9, "upper_mark_eV": -1.5}, "In 5p": {"electrons_per_atom": 3.0, "centre_eV": -2.63, "lower_mark_eV": -5.3, "upper_mark_eV": -0.4}, "Ga 4s": {"electrons_per_atom": 1.5, "centre_eV": -6.23, "lower_mark_eV": -8.0, "upper_mark_eV": -1.7}, "Ga 4p": {"electrons_per_atom": 2.9, "centre_eV": -2.54, "lower_mark_eV": -5.0, "upper_mark_eV": -0.4}}, "states_at_the_fermi_level_per_eV_per_atom": 0.31, "mean_states_per_eV_per_atom_in_ranges_from_the_fermi_level": {"−1.5 to 0 eV": 0.41, "−0.3 to 0 eV": 0.39, "0 to 0.3 eV": 0.26, "0 to 1.5 eV": 0.22}, "shares_at_the_fermi_level_percent": {"In 5p": 27, "Ga 4p": 26, "Pd 4d": 10, "In 5s": 2, "Ga 4s": 2, "the rest": 33}, "states_at_the_fermi_level_per_eV_per_atom_of_its_element": {"Pd 4d": 0.13, "In 5s": 0.051, "In 5p": 0.68, "Ga 4s": 0.049, "Ga 4p": 0.66}}, "structure": {"cell": {"a": 4.523, "c": 8.548}, "sites": [["Mg", "2g", 0, 0, 0.3333], ["Mg", "2h", "1/3", "2/3", 0.1722], ["Pd", "1a", 0, 0, 0], ["Pd", "1d", "1/3", "2/3", 0.5], ["In", "1e", "2/3", "1/3", 0], ["Ga", "1f", "2/3", "1/3", 0.5]], "relaxed_in": "r²SCAN", "starting_structure": "a calculated one from the Open Quantum Materials Database"}, "ground_state": {"method": "r²SCAN", "program": "our DFT code", "energy_above_hull_meV_per_atom": 26, "magnetic_order": "none"}, "notes_on_the_results": {"notes": ["Within 1.5 eV of the Fermi level the density of states, per eV and atom and averaged over about 0.1 eV, is highest (0.46) at −0.55 eV. Within 1.5 eV of the Fermi level it is lowest (0.16) at +0.80 eV."]}, "run_times": {"this_property": ["Our DFT code, r²SCAN single point with density of states (8 atoms, 324 k-points, 2,312-point k-mesh for the density of states): 48 s on 4 vCPUs (AMD EPYC)."]}}